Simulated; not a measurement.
{"series": "A molecule parts over two of the surface's atoms (the etchant: HX; the proton's relay: none; the surface: bare tetragonal W₂N(001), of the β-Mo₂N type; the earlier steps: 2 × HX on one N; the atoms to which its halves are drawn: W and NH₂)", "what_changes": "the halogen X", "about": "These values are gathered from the members' own records, and the series may have further members that aren't given here. A pair of members is compared in the methods that have both. The methods disagree on it if two put it in opposite orders, each by more than any stated margin, and it's otherwise too close to tell if one is within that margin. Signs are counted likewise. A percentage is null where the mean size is within the margin. Agreement between methods doesn't show that they're right.", "quantities": [{"quantity": "the adsorption energy, in eV", "methods_and_checks": ["Plane-wave PAW DFT on slabs in the DFT code, with no zero-point terms. A learned potential proposed the structures, r²SCAN+rVV10 converged them, and any other method is a single point on those. This sort of step hasn't been checked against measurements. Where 17 saddles from the same search were set against experiments, mostly for small molecules on silicon and metals, r²SCAN+rVV10's energy from the gas was off by 0.38 eV on average (70% of their mean size), and too low in 16. In a related check of 14 measured bonds of H, O, Cl and I atoms to metals, r²SCAN+rVV10 overbound by a mean 12% (28% in the four with a halogen), where RPBE erred by 5%. RPBE has no dispersion term, so can put a state that dispersion binds, as it does a large adsorbed molecule, far too high. The methods' agreement is therefore also counted without it."], "members": [{"member": "F", "note": "Its own record lists a doubt.", "rev-vdW-DF2": -0.72, "RPBE": -0.25}, {"member": "Cl", "note": "Its own record lists a doubt.", "r²SCAN+rVV10": -0.32, "rev-vdW-DF2": -0.25, "RPBE": 0.03}]}, {"quantity": "the reaction energy, in eV", "methods_and_checks": ["Plane-wave PAW DFT on slabs in the DFT code, with no zero-point terms. A learned potential proposed the structures, r²SCAN+rVV10 converged them, and any other method is a single point on those. This sort of step hasn't been checked against measurements. Where 17 saddles from the same search were set against experiments, mostly for small molecules on silicon and metals, r²SCAN+rVV10's energy from the gas was off by 0.38 eV on average (70% of their mean size), and too low in 16. In a related check of 14 measured bonds of H, O, Cl and I atoms to metals, r²SCAN+rVV10 overbound by a mean 12% (28% in the four with a halogen), where RPBE erred by 5%. RPBE has no dispersion term, so can put a state that dispersion binds, as it does a large adsorbed molecule, far too high. The methods' agreement is therefore also counted without it."], "members": [{"member": "F", "note": "Its own record lists a doubt. It's to the lowest product found, which is at another bond or site than the path. The path's own is +0.44 eV in r²SCAN+rVV10. The lowest product also has W90–F99 formed, and W77–F99 parted, which its energy includes.", "r²SCAN+rVV10": 0.13, "rev-vdW-DF2": 0.23, "RPBE": -0.02}, {"member": "Cl", "note": "Its own record lists a doubt.", "r²SCAN+rVV10": -0.43, "rev-vdW-DF2": -0.37, "RPBE": -0.41}], "agreement": {"margin": 0.03, "all methods but RPBE": {"on_each_member's_sign": {"agree": 2, "disagree": 0}, "on_each_pair's_order": {"agree": 1, "disagree": 0}}, "all methods": {"on_each_member's_sign": {"agree": 1, "disagree": 0, "too_close_to_tell": 1}, "on_each_pair's_order": {"agree": 1, "disagree": 0}}, "rev-vdW-DF2 against r²SCAN+rVV10": {"on_each_member's_sign": {"agree": 2, "disagree": 0}, "on_each_pair's_order": {"agree": 1, "disagree": 0}, "mean_difference": 0.08, "mean_absolute_difference_as_percent_of_the_mean_size": 28.6, "mean_absolute_difference_in_changes_between_members_as_percent_of_their_mean_size": 7.1}, "RPBE against r²SCAN+rVV10": {"on_each_member's_sign": {"agree": 1, "disagree": 0, "too_close_to_tell": 1}, "on_each_pair's_order": {"agree": 1, "disagree": 0}, "mean_difference": -0.065, "mean_absolute_difference_as_percent_of_the_mean_size": 30.4, "mean_absolute_difference_in_changes_between_members_as_percent_of_their_mean_size": 30.4}}}]}